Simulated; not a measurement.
{"step": "H in the O vacancy → the vacancy + H on a nearby anion, in a cell of charge +1", "site": "a vacancy of O", "place": "0.1 Å into the amorphous Al₂O₃ from interface 1, bixbyite In₂O₃(001) under amorphous Al₂O₃", "stack": "amorphous Al₂O₃ on bixbyite In₂O₃(001)", "series": ["the reactions of one O vacancy (at O118, a vacancy of O) in a stack of amorphous Al₂O₃ on bixbyite In₂O₃(001), by the reagent", "the step H in the O vacancy → the vacancy + H on a nearby anion, in a cell of charge +1, at the O vacancy of amorphous Al₂O₃ in a stack of amorphous Al₂O₃ on bixbyite In₂O₃(001), by its depth at interface 1, bixbyite In₂O₃(001) under amorphous Al₂O₃"], "model": "The clean cell has 230 atoms and is 10.2 × 10.2 Å in the plane. It repeats 15 Å of bixbyite In₂O₃ and 12 Å of amorphous Al₂O₃, with no vacuum. The periodic stack has 15 Å of bixbyite In₂O₃(001), at its own lattice, and 12 Å of amorphous Al₂O₃, with two abrupt interfaces and no hydrogen. The glass was melted and quenched between the crystal's faces, with springs to keep the crystal whole, on the learned potential NEP89, and then annealed on the learned potential PET-MAD, while a restraint kept the layers from polarising along the normal. This one was chosen from 8 that r²SCAN relaxed, by their energies, gaps, built-in fields and odd coordinations. r²SCAN aged it by keeping whichever of 140 local disturbances lowered it, and relaxed its atoms and its period. It is one model of many possible local structures. The disorder of so small a cell leaves a built-in field of about 0.5 V/nm in the film, in HSE06, which shifts its levels with depth.", "method": "Plane-wave PAW DFT in our DFT code, with waves that fade out about a cutoff of 510 eV and end at 561, the one k-point (¼, ¼, ¼) and 0.01 eV of Gaussian smearing. A model of springs sketched routes for this step, with its possible partners and the sides from which they meet. A learned potential followed those, and proposed 4 routes. The meta-GGA r²SCAN took a single point at each one's top, and relaxed the ends of each, with all atoms free in a fixed lattice. It ran a climbing-image nudged elastic band of five inner images on 1 of them. That path dipped under an end, so it was run again from the dip. The screened hybrid HSE06 then relaxed that route's ends and band again. The values in the double range-separated hybrid HISS are single points on HSE06's structures. A charge's periodic images are removed by this study's own solution of Komsa and Pasquarello's model for layered dielectrics. A band edge is the bulk's in the same functional, lined up by the potential in its layer. Every functional's start, top and end were solved with a search for lower electronic states. This is one step at one site of one model, and another mechanism can be lower. The energies have no vibrations, tunnelling or temperature.", "known_errors": "Against 10 measured activation energies of H₂'s reaction with dangling bonds and of the H's loss, with zero-point terms, HSE06 was 0.35 eV off on average (16% of their size). That missed our marks, but beat predicting no change between like cases. The others' mean misses were: HISS 0.36 eV (17%), r²SCAN 0.39 eV (18%). At the Si and Ge of a channel, its barriers counted from H₂ in the gas were on average 0.33 eV too low (21%), and its energies to free an H atom 0.48 eV too high (18%). Some of the measured barriers count from H₂ dissolved in the oxide, which could move that first error by 0.1 eV (6%) either way. Those are all in Si, SiGe, SiC or SiO₂, and no other material's, passivant's or step's energy was checked. In 162 cases drawn at random, a wider search from another seed found a top over 0.1 eV lower in r²SCAN for 11, by up to 1.05 eV (65% of its barrier). In 124 cases, VASP's r²SCAN barrier on the same structures differed by 0.01 eV on average (0.9%).", "conventions": "The reaction energy is the end's less the start's. Each is this route's own local minimum, with the reactants or the products side by side, and their lowest form can lie well under it. Atoms keep their numbers in the clean stack, but for added ones and the site's own H, which follow those, and z runs across the layers. Each near atom is given in one periodic image, so a bond may cross the cell's edge. An IAO charge is an atom's charge in our DFT code's intrinsic atomic orbitals. This thin cell's gap is wider than the bulk's, so it can hold a carrier on atoms that it would leave in a thick layer.", "bonds_in_HSE06": {"broken": ["In43–O119", "In45–H231", "In47–O219", "In47–H231", "Al121–O216"], "formed": ["In45–In47", "O119–Al121", "O216–H231"]}, "barrier_eV": {"HSE06": 0.96, "HISS": 1.15, "r²SCAN": 0.96}, "reverse_barrier_eV": {"HSE06": 1.32, "HISS": 1.41, "r²SCAN": 1.15}, "reaction_energy_eV": {"HSE06": -0.36, "HISS": -0.27, "r²SCAN": -0.19}, "agreement_of_the_functionals": {"spread_of_the_barrier": "0.19 eV, or 20% of HSE06's barrier", "all_give_the_reaction_energy_one_sign": true}, "paths": {"HSE06": {"distance_along_it_angstrom": [0.0, 0.75, 1.5, 2.05, 2.81, 3.35, 4.05], "uncorrected_energy_eV": [0.0, 0.25, 0.96, 0.22, 0.06, -0.12, -0.38], "lengths_angstrom": {"In43–O119": [2.32, 2.34, 2.35, 2.4, 2.76, 3.12, 3.15], "In45–In47": [3.61, 3.62, 3.47, 3.24, 3.13, 3.13, 3.02], "In45–H231": [2.0, 2.46, 2.9, 2.97, 2.96, 2.9, 2.85], "In47–O219": [2.4, 2.49, 2.53, 2.57, 2.72, 2.83, 2.83], "In47–H231": [1.77, 1.74, 1.9, 2.3, 2.53, 2.62, 2.86], "O119–Al121": [3.23, 3.18, 3.11, 2.98, 2.53, 2.03, 1.86], "Al121–O216": [1.85, 1.83, 1.87, 1.95, 2.0, 2.3, 2.86], "Al127–H231": [3.21, 2.65, 2.31, 2.24, 2.27, 2.25, 2.28], "O216–H231": [2.79, 2.29, 1.45, 0.99, 0.98, 0.97, 0.99]}}, "r²SCAN": {"distance_along_it_angstrom": [0.0, 0.79, 1.52, 2.13, 2.67, 3.35, 3.96], "uncorrected_energy_eV": [0.0, 0.3, 0.95, 0.34, 0.27, 0.03, -0.21], "lengths_angstrom": {"In43–O119": [2.32, 2.34, 2.36, 2.42, 2.68, 3.13, 3.14], "In45–In47": [3.61, 3.6, 3.45, 3.2, 3.15, 3.15, 3.05], "In45–H231": [1.98, 2.47, 2.91, 2.97, 2.98, 2.91, 2.87], "In47–O219": [2.37, 2.45, 2.49, 2.54, 2.65, 2.78, 2.79], "In47–H231": [1.78, 1.74, 1.9, 2.34, 2.47, 2.6, 2.85], "O119–Al121": [3.23, 3.17, 3.09, 2.94, 2.61, 1.99, 1.86], "Al121–O216": [1.85, 1.83, 1.88, 1.95, 2.0, 2.41, 2.86], "Al127–H231": [3.22, 2.63, 2.3, 2.26, 2.27, 2.27, 2.29], "O216–H231": [2.79, 2.27, 1.44, 1.0, 0.98, 0.97, 0.99]}}}, "hydrogen's_vibrations_in_r²SCAN": {"moving_atoms_with_all_others_held": ["H231"], "harmonic_modes_per_cm": {"start": [632, 685, 1742], "top": ["959i", 908, 1112], "end": [943, 1196, 3062]}, "zero_point_energy_to_add_eV": {"barrier": {"H": -0.064, "D": -0.046}, "reverse_barrier": {"H": -0.197, "D": -0.139}, "reaction_energy": {"H": 0.133, "D": 0.094}}}, "rates": {"about": "Estimates as (kT/h) exp(−barrier/kT), with any zero-point term above, and with no entropy or tunnelling. They are for atoms that already lie as at that end, so the supply of a reactant isn't in them. A barrier under 0.15 eV has none, nor has a path with no top between its ends, or an end that is held or that lies over a dip. The isotope ratio is from the harmonic partition functions of the modes above. An error of 0.1 eV is a factor of 18 at 125 °C, and of 6 at 400 °C.", "forward at 125 °C": {"log10_per_second": {"HSE06": 1.6, "HISS": -0.8, "r²SCAN": 1.6}, "spread_in_decades": 2.4, "rate_over_that_with_D_for_every_moving_H": 2.0}, "forward at 400 °C": {"log10_per_second": {"HSE06": 6.4, "HISS": 5.0, "r²SCAN": 6.4}, "spread_in_decades": 1.4, "rate_over_that_with_D_for_every_moving_H": 1.6}, "reverse at 125 °C": {"log10_per_second": {"HSE06": -1.3, "HISS": -2.4, "r²SCAN": 0.9}, "spread_in_decades": 3.3, "rate_over_that_with_D_for_every_moving_H": 5.3}, "reverse at 400 °C": {"log10_per_second": {"HSE06": 4.7, "HISS": 4.1, "r²SCAN": 6.0}, "spread_in_decades": 1.9, "rate_over_that_with_D_for_every_moving_H": 2.7}}, "electrons_in_HSE06": {"gap of bixbyite In₂O₃, eV": 2.6, "start": {"iao_charges": {"H231": -0.19, "Al127": 1.29, "Al130": 1.34, "In47": 1.1, "In45": 1.21, "O216": -0.89}}, "top": {"iao_charges": {"H231": 0.11, "Al127": 1.3, "Al130": 1.34, "In47": 0.8, "In45": 1.19, "O216": -0.84}, "localised orbitals over the valence edge of bixbyite In₂O₃": [{"eV": 1.27, "spin": "both", "filling": 1.0, "largest_shares": {"H231": 0.23, "O216": 0.21, "In47": 0.16, "O99": 0.08}}]}, "end": {"iao_charges": {"H231": 0.36, "Al127": 1.32, "Al130": 1.33, "In47": 0.77, "In45": 1.01, "O216": -0.79}, "localised orbitals over the valence edge of bixbyite In₂O₃": [{"eV": 1.56, "spin": "both", "filling": 1.0, "largest_shares": {"In47": 0.3, "In45": 0.15, "O99": 0.07, "O98": 0.06}}]}}, "ends_in_HSE06": {"start": [{"atom": "H231", "bonds_angstrom": {"In47": 1.771, "In45": 1.996}, "bond_angles_degrees": [147.0]}, {"atom": "Al127", "bonds_angstrom": {"O188": 1.803, "O230": 1.804, "O216": 1.814, "O116": 1.826, "O224": 2.09}}, {"atom": "Al130", "bonds_angstrom": {"O176": 1.745, "O190": 1.761, "O113": 1.784, "O219": 1.833}, "bond_angles_degrees": [95.3, 102.1, 108.1, 110.6, 116.9, 124.8]}, {"atom": "In47", "bonds_angstrom": {"H231": 1.771, "O98": 2.054, "O205": 2.096, "O99": 2.102, "O219": 2.401}}, {"atom": "In45", "bonds_angstrom": {"H231": 1.996, "O194": 2.081, "O104": 2.149, "O190": 2.208, "O97": 2.22, "O86": 2.241}}, {"atom": "O216", "bonds_angstrom": {"Al127": 1.814, "Al121": 1.849, "In44": 2.252}, "bond_angles_degrees": [90.1, 125.0, 144.8]}], "end": [{"atom": "H231", "bonds_angstrom": {"O216": 0.985}}, {"atom": "Al127", "bonds_angstrom": {"O230": 1.794, "O188": 1.798, "O116": 1.834, "O216": 1.835, "O224": 2.281}}, {"atom": "Al130", "bonds_angstrom": {"O176": 1.75, "O190": 1.772, "O113": 1.779, "O219": 1.869}, "bond_angles_degrees": [91.1, 100.4, 107.3, 109.0, 119.5, 131.3]}, {"atom": "In47", "bonds_angstrom": {"O99": 2.143, "O98": 2.162, "O205": 2.218, "In45": 3.017}, "bond_angles_degrees": [86.6, 96.4, 96.6, 99.4, 101.8, 160.6]}, {"atom": "In45", "bonds_angstrom": {"O194": 2.13, "O104": 2.151, "O190": 2.256, "O86": 2.299, "O97": 2.438, "In47": 3.017}}, {"atom": "O216", "bonds_angstrom": {"H231": 0.985, "Al127": 1.835, "In44": 2.472}, "bond_angles_degrees": [98.3, 104.0, 157.4]}]}, "near_atoms_in_HSE06_angstrom": {"start": {"H231": [0.3, -1.08, -0.61], "O216": [-0.82, 1.05, 0.82], "In47": [1.75, -0.14, -1.0], "Al127": [0.01, 0.33, 2.26], "Al121": [-2.3, 0.0, 1.14], "O194": [-2.32, -1.28, -0.14], "O188": [-1.15, -1.05, 2.21], "O99": [0.7, 1.14, -2.3], "In44": [-0.59, 2.46, -0.93], "In45": [-0.99, -2.48, -1.19], "O116": [1.65, -0.47, 2.38], "O224": [1.28, 1.99, 2.2], "O219": [2.68, -1.82, 0.44], "O102": [-2.01, 1.59, -2.23], "In42": [-3.29, -0.14, -1.57], "O190": [0.12, -3.71, 0.26], "O117": [-3.72, 0.91, 0.26], "Al130": [1.74, -3.33, 0.86], "Al159": [2.55, 0.94, 2.94], "O230": [-0.03, 1.05, 3.91], "O180": [-3.15, 0.75, 2.64], "O104": [0.5, -3.49, -2.37], "Al161": [-0.02, 2.93, 3.44], "O176": [1.5, -3.36, 2.59], "O170": [0.81, -1.48, 4.65], "In43": [4.21, -2.74, -1.01], "O119": [-4.93, -1.86, 0.88], "Al148": [-0.05, -0.01, 5.41]}, "top, those over 0.1 Å from the start": {"H231": [0.0, 0.0, 0.0], "O216": [-0.8, 0.92, 0.79], "In47": [1.62, -0.16, -0.97], "O99": [0.71, 1.2, -2.4], "In44": [-0.54, 2.58, -1.11], "O219": [2.74, -1.9, 0.47]}, "end, those over 0.1 Å from the start": {"H231": [-1.04, 0.25, 0.16], "O216": [-0.55, 0.95, 0.64], "In47": [1.54, -0.2, -1.01], "Al127": [-0.12, 0.18, 2.25], "Al121": [-2.94, -0.46, 1.29], "O194": [-2.12, -1.03, -0.21], "O188": [-1.38, -1.11, 2.21], "O99": [0.71, 1.21, -2.4], "In44": [-0.52, 2.65, -1.15], "In45": [-0.68, -2.23, -1.22], "O116": [1.57, -0.53, 2.36], "O219": [3.09, -1.97, 0.57], "O102": [-2.01, 1.69, -2.24], "In42": [-3.24, -0.02, -1.62], "O190": [0.22, -3.62, 0.3], "O117": [-3.94, 0.81, 0.27], "Al130": [1.87, -3.35, 0.89], "Al159": [2.45, 0.91, 2.9], "O230": [-0.1, 0.96, 3.86], "O180": [-3.29, 0.7, 2.67], "O176": [1.6, -3.41, 2.62], "In43": [4.16, -2.72, -1.17], "O119": [-4.41, -1.61, 1.31]}}, "in_a_second_code_eV": {"about": "r²SCAN single points on the same structures, over the start and uncorrected.", "VASP 6.6.1": {"top": 0.95, "end": -0.21}, "our DFT code": {"top": 0.95, "end": -0.21}}, "run_times": ["r²SCAN relaxation in our DFT code (230 atoms): 73 s on 16 vCPUs (AMD EPYC).", "r²SCAN single point with a search for lower states in our DFT code, 4 runs (230 atoms): 100 to 188 s each on 16 vCPUs (AMD EPYC, Intel Xeon).", "searches for saddles and their ends with a learned potential, and not DFT (230 atoms): 79 s on one shared H100.", "r²SCAN single point in our DFT code, 4 runs (230 atoms): 46 to 57 s each on 16 vCPUs (AMD EPYC).", "r²SCAN relaxation of a reaction's end in our DFT code, 10 runs (230 atoms): 68 to 183 s each on 16 vCPUs (AMD EPYC, Intel Xeon).", "r²SCAN elastic band in our DFT code, 2 runs (230 atoms): 754 to 1,621 s each on 16 vCPUs (AMD EPYC).", "HSE06 relaxation in our DFT code (230 atoms): 186 s on 16 vCPUs (AMD EPYC).", "HSE06 single point with a search for lower states in our DFT code (230 atoms): 371 s on 32 vCPUs (AMD EPYC).", "HSE06 relaxation of a reaction's end in our DFT code, 2 runs (230 atoms): 12 to 15 s each on one H200.", "HSE06 elastic band in our DFT code (230 atoms): 77 s on one H200.", "HSE06 single point with a search for lower states in our DFT code, 3 runs (230 atoms): 30 to 36 s each on one H200.", "HISS single point with a search for lower states in our DFT code, 3 runs (230 atoms): 44 to 55 s each on one H200.", "HISS single point with a search for lower states in our DFT code (230 atoms): 462 s on 32 vCPUs (AMD EPYC).", "r²SCAN displacements of hydrogen in our DFT code, 3 runs (230 atoms): 175 to 233 s each on 16 vCPUs (AMD EPYC, Intel Xeon)."]}